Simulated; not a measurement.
{"formula": "LaPd2Ga", "space_group": "Pnma", "property": "optical response and colour of a metal", "method": {"name": "r²SCAN", "program": "our DFT code", "known_error": "In our tests on 21 metals, its reflectance near 633 nm missed the measured one by 4 percentage points in the median, but by 19 to 28 in copper, TiN and AuAl₂, and in an earlier test by 38 in VN."}, "notes": ["The spectrum is that of independent particles, without local fields or spin–orbit coupling. The free electrons' damping isn't calculated, but taken as 0.1 eV. The transitions between bands are smeared by 0.1 eV, and their lifetimes, which would smooth peaks and dips, are left out.", "A reflectance is a flat surface's at normal incidence, and the colour is that of its mirror reflection in daylight. They and ε are means over polarisations. The film is free-standing and has that mean ε, and the sunlight is AM1.5G. The sphere is far smaller than the wavelength, and a value for a range is a mean over photon energy.", "r²SCAN misplaces the f levels of La, so the transitions from or to them are unreliable.", "The lowest plasmon is taken as the first energy at which ε₁ rises through zero with an ε₂ under 2, or under 5 if that zero is sharp. The strongest peak of energy loss can lie far higher. Over 8 eV ε₁ often grazes zero, so the plasmon can be many eV wide, and another zero could have counted. Its energy hasn't been tested against measurement."], "values": {"unscreened_plasma_energy_of_free_electrons_eV": 2.8, "least_unscreened_plasma_energy_over_polarisations_eV": 2.59, "polarisation_of_plasmon_and_onset": "along b", "lowest_plasmon_eV": 11.92, "interband_onset_eV": null, "reflectance_percent": {"450 nm": 50, "550 nm": 53, "633 nm": 54, "650 nm": 54}, "permittivity_at_633_nm": {"ε1": -0.52, "ε2": 19}, "interband_ε2": {"0.5 eV": 65, "0.75 eV": 40, "1 eV": 34, "1.25 eV": 24, "1.5 eV": 27, "2 eV": 19, "3 eV": 12, "5 eV": 6.7}, "plasmonic_quality_−ε1/ε2_at_633_nm": 0.03, "colour_CIELAB": {"L*": 78, "a*": 0, "b*": 4, "C*": 4}, "sunlight_absorbed_by_an_opaque_piece_percent": 44, "daylight_through_a_10_nm_film_percent": 25, "width_of_hyperbolic_range_eV": 0.0, "absorption_of_a_small_sphere_in_water_um2_per_um3": {"400 to 700 nm": 17, "700 to 1350 nm": 5.5}, "mean_interband_ε2_from_800_to_2500_nm": 34}, "structure": {"cell": {"a": 7.686, "b": 7.039, "c": 5.871}, "sites": [["La", "4c", 0.0353, 0.25, 0.1542], ["Pd", "8d", 0.1742, 0.053, 0.5882], ["Ga", "4c", 0.3775, 0.25, 0.8452]], "relaxed_in": "r²SCAN", "starting_structure": "a calculated one from the Materials Project"}, "ground_state": {"method": "r²SCAN", "program": "our DFT code", "energy_above_hull_meV_per_atom": 0, "magnetic_order": "none"}, "notes_on_the_results": {"notes": ["The free electrons' plasma energy is 2.80 eV (2.6 along a, 3.2 along b and 2.6 along c). The plasmon is given for light polarised along b, where the crystal conducts best. That polarisation's ε₁ first rises through zero at 1.48 eV, but with an ε₂ of 19 that is too damped to count as a plasmon. The lowest zero that is sharp, or has little loss, is the plasmon at 11.92 eV.", "For light polarised along b, the ε₂ of the transitions between bands is already over 1 at 0.3 eV, the lowest energy that is looked at, so no onset is given. A clear window, in which it stays under 1 just above the plasmon, is looked for only where the plasmon lies under 5 eV.", "At 633 nm, by axis, ε is −9.1 + 19i along a, 5.7 + 14i along b and 1.8 + 23i along c. Depending on the polarisation, it reflects 64% along a, 43% along b and 55% along c, a contrast of 20 points by the unrounded values.", "The absorption of a small sphere of it in water has no strong, clear peak between 0.5 and 5 eV, but rises to 72 μm² per μm³ by 5 eV. The sphere's plasmon needs ε₁ near −3.5 and a small ε₂.", "From 1.49 eV to 2.55 eV, ε₁ is negative for one polarisation and positive for another, and that is the widest of several such stretches. But to count as hyperbolic it has to be larger in size than ε₂ in both, and no such range is 0.05 eV wide. Within that stretch it comes nearest at 2.00 eV, where ε is −8.5 + 18i along a, 6.4 + 15i along b and 1.3 + 23i along c.", "The remaining notes are on the crystal's structure and ground state.", "An estimate puts this formula's other structure higher. It rests on a stored DFT result in ABINIT's r²SCAN, shifted by a fit to the scale of our DFT code's r²SCAN. Only the shift depends on a structure that a learned potential relaxed."]}, "run_times": {"this_property": ["Our DFT code, r²SCAN single point with independent-particle optics (16 atoms, 180 k-points, 180 empty bands): 46 min on 4 vCPUs (AMD EPYC)."]}}